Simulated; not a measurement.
{"material": "amorphous Hf₇₇La₁₈Si₅ oxide", "nominal_atomic_percent": {"Hf": 26.46, "La": 6.19, "O": 65.64, "Si": 1.72}, "how_its_cells_were_made": "The learned potential PET-MAD-S 1.6 cooled 6 melts of about 99 atoms (starting temperature 4300 to 4500 K) at 95 to 99 K/ps, with its pressure corrected to DFT's, to 45% of their starting temperature, and then to 300 K in a few ps. VASP, in r²SCAN+rVV10 without spin, then relaxed each glass's atoms and volume at 0 K. Springs kept the hot anions from pairing. So fast a quench leaves more disorder than a real glass has, and the composition may really crystallise or unmix.", "cell": "Number 3 of 6. One cell's values scatter about the glass's.", "atoms_in_the_cell": {"Hf": 27, "La": 6, "O": 65, "Si": 1}, "structure": {"method": "A learned potential's quench, last relaxed in r²SCAN+rVV10 by our DFT code.", "cubic_cell_side_angstrom": 10.883, "positions_angstrom": {"Hf": [[6.43, 3.83, 4.3], [3.67, 10.69, 6.3], [3.84, 5.72, 2.64], [4.49, 0.55, 3.25], [4.25, 5.07, 6.36], [7.68, 6.39, 6.43], [8.49, 0.66, 10.11], [7.42, 1.96, 1.88], [0.86, 5.15, 1.89], [10.2, 5.71, 8.78], [8.35, 8.41, 9.06], [5.67, 8.31, 3.83], [10.63, 8.64, 0.58], [10.2, 9.91, 6.35], [8.99, 10.15, 3.01], [1.93, 7.92, 7.28], [0.52, 5.3, 5.59], [4.42, 3.02, 0.72], [10.59, 3.01, 10.56], [3.44, 8.83, 1.23], [9.71, 3.1, 3.77], [6.9, 9.74, 6.28], [1.6, 2.18, 5.52], [1.42, 0.82, 2.1], [6.65, 5.6, 9.71], [6.71, 9.12, 0.79], [4.58, 8.3, 8.82]], "La": [[2.75, 5.59, 9.83], [1.41, 8.3, 3.75], [1.27, 0.02, 9.26], [9.27, 2.4, 7.2], [5.58, 2.35, 8.15], [8.33, 6.08, 2.13]], "O": [[8.21, 6.37, 8.51], [2.81, 1.59, 7.32], [0.11, 7.03, 1.78], [0.44, 5.03, 10.63], [3.27, 9.74, 8.04], [8.77, 8.58, 1.63], [7.2, 7.54, 10.48], [5.34, 4.03, 10.11], [3.1, 6.9, 1.05], [10.16, 1.31, 9.19], [3.56, 4.02, 8.06], [9.0, 1.26, 3.17], [3.37, 1.63, 1.95], [4.8, 5.52, 4.47], [10.24, 9.43, 4.47], [7.57, 1.74, 8.73], [10.77, 3.29, 5.58], [5.21, 4.17, 2.28], [2.03, 5.73, 3.49], [7.24, 9.97, 9.87], [9.64, 5.5, 6.65], [5.89, 1.72, 0.65], [8.14, 3.01, 5.19], [0.8, 1.91, 3.65], [0.37, 0.8, 6.45], [7.78, 10.85, 1.34], [10.42, 5.11, 3.73], [8.7, 8.42, 6.92], [4.94, 10.0, 4.84], [7.98, 3.71, 2.75], [3.5, 2.08, 9.79], [10.04, 7.39, 9.92], [5.3, 3.33, 5.92], [0.77, 7.27, 5.65], [8.83, 2.22, 0.42], [3.21, 1.15, 4.77], [6.2, 5.31, 7.39], [0.42, 9.17, 7.86], [8.51, 0.06, 6.61], [1.18, 3.05, 8.87], [3.78, 6.96, 7.03], [10.87, 10.17, 2.07], [2.68, 10.18, 2.69], [7.49, 5.58, 4.6], [0.97, 1.47, 0.32], [4.79, 9.14, 10.68], [2.3, 4.16, 5.75], [2.33, 9.3, 5.7], [2.75, 4.39, 1.26], [5.55, 0.19, 7.05], [9.49, 3.91, 9.05], [6.03, 1.81, 3.47], [6.4, 7.78, 5.59], [2.56, 7.73, 9.24], [1.09, 5.95, 7.81], [6.39, 8.57, 7.95], [3.81, 7.8, 3.21], [9.75, 9.84, 10.05], [7.4, 9.62, 4.15], [6.36, 7.44, 2.17], [4.9, 6.56, 9.69], [7.8, 5.05, 0.3], [5.26, 9.82, 2.19], [1.69, 9.4, 0.31], [10.62, 3.52, 1.76]], "Si": [[2.69, 2.72, 8.53]]}}, "density": {"method": "The volume that VASP's r²SCAN+rVV10 gave after the learned potential's quench.", "known_error": "It was 4% from the measured density (root mean square) in 45 oxide glasses and dense films.", "g_per_cm3": 8.66}, "thermal_conductivity": {"method": "Calculated by the harmonic theory of Allen and Feldman, in r²SCAN+rVV10 without spin, by our plane-wave PAW DFT code. That relaxed the cell's atoms again at its volume, to 0.003 eV/Å, and found its force constants by perturbation theory, at 500 eV and Γ. They were interpolated to 4×4×4 wavevectors, with the long-ranged forces of the Born charges. A mode's diffusivity sums its couplings to the others by the heat flux, and we gave that sum's delta function a Gaussian's standard deviation of 1.1 meV, which is four spacings of the lower half of the modes. The modes have Bose–Einstein statistics, and the structure is frozen at every temperature. Anharmonicity, the long free paths of sound waves, any electrons' heat and a film's interfaces are left out.", "known_error": "It usually reads low, and it failed its check on films. For about 55 bulk oxide glasses at room temperature, it gave a median 0.8 of the measured value, and 0.65 to 1.1 for eight in ten. About a quarter of those were measured as diffusivities, which we multiplied by our own heat capacities. For 19 oxide and nitride films the median was 0.8 too, but that range was 0.5 to 1.6, and it predicted the changes between one laboratory's films no better than assuming none. In–Zn and In–Ga–Zn oxides read 0.45 to 0.75, and no oxide of Hf or Zr could be checked. Other temperatures are nearly unchecked, and the cold values can be much lower still, as Si₃N₄'s was at 100 K.", "at_300_k_w_per_m_k": 0.819, "along_x_y_and_z_at_300_k_w_per_m_k": [0.848, 0.759, 0.85], "by_temperature_w_per_m_k": {"100 K": 0.418, "150 K": 0.569, "200 K": 0.681, "250 K": 0.762, "300 K": 0.819, "400 K": 0.89, "500 K": 0.929, "600 K": 0.952}}, "dielectric_response": {"method": "Perturbation theory in r²SCAN+rVV10 by our DFT code, on a shifted 2×2×2 mesh, with the ions' part from the harmonic modes at Γ. One soft mode can dominate that part in a cell.", "known_error": "These weren't themselves checked against measurements. In 356 oxide cells both constants were a median 2% above those of a method in VASP, whose static constant erred by about 25% against measured oxides. That one was 1.6 to 1.8 times too high for five of nine films with much La or Zr, and only 0.4 to 0.6 of the four highest measured constants, those of Nb₂O₅, SrTa₂O₆, LaLuO₃ and a bismuth borate.", "electronic_dielectric_constant": 4.28, "static_dielectric_constant": 19.6, "mean_born_charges_e": {"Hf": 4.93, "La": 4.3, "O": -2.5, "Si": 3.31}}, "run_times": ["r²SCAN+rVV10 relaxation, perturbation theory with a field and Allen–Feldman sums in our DFT code (99 atoms): 844 s on 16 vCPUs (AMD EPYC)."]}